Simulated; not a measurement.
{"formula": "Ca5Ga6O14", "space_group": "Cmc2_1", "property": "point defect", "of": {"defect": "Mg on Ga's site", "site": ["Ga", "8b", 0.244, 0.097, 0.2687]}, "method": {"name": "HSE06 supercell at one k-point, with the atoms held where r²SCAN left them after a search in PBEsol, and corrected for its size", "program": "VASP 6.6.1, with our DFT code for the band gap and the permittivities, and pydefect 0.10.1 for the correction", "known_error": "Only two deep acceptors' levels were checked, which were 0.06 and 0.13 eV deeper than measured; it binds localised holes less deeply than our study in r²SCAN, by up to 2 eV in the widest gaps."}, "notes": ["Only the nearest neighbours are listed, so longer bonds may be left out.", "The remaining notes are on the crystal's structure and ground state.", "The gap in r²SCAN is typically 20 to 30% too narrow, by our tests."], "caution": "Some of these results are doubtful; see the notes after them.", "structure": {"cell": {"a": 11.49, "b": 11.269, "c": 10.473}, "sites": [["Ca", "4a", 0, 0.0268, 0], ["Ca", "8b", 0.1427, 0.316, 0.0452], ["Ca", "8b", 0.1586, 0.3999, 0.4974], ["Ga", "4a", 0, 0.1997, 0.3049], ["Ga", "4a", 0, 0.4997, 0.2799], ["Ga", "8b", 0.1437, 0.1453, 0.7371], ["Ga", "8b", 0.244, 0.097, 0.2687], ["O", "4a", 0, 0.1129, 0.6723], ["O", "4a", 0, 0.2005, 0.1314], ["O", "4a", 0, 0.3534, 0.3672], ["O", "4a", 0, 0.4884, 0.1082], ["O", "8b", 0.1253, 0.1245, 0.3794], ["O", "8b", 0.1263, 0.4342, 0.8665], ["O", "8b", 0.1608, 0.1494, 0.9096], ["O", "8b", 0.2138, 0.2781, 0.6626], ["O", "8b", 0.2346, 0.028, 0.654]], "relaxed_in": "r²SCAN", "starting_structure": "a calculated one from the Materials Project"}, "values": {"host_band_gap_eV": 4.91, "stable_charges": null, "transition_levels": [{"charges": "+2/0", "above_valence_band_eV": null, "below_conduction_band_eV": null}, {"charges": "0/-1", "above_valence_band_eV": 0.88, "below_conduction_band_eV": 4.03}]}, "ground_state": {"method": "r²SCAN", "program": "our DFT code", "energy_above_hull_meV_per_atom": 2, "magnetic_order": "none"}, "notes_on_the_results": {"notes": ["Charges from +3 to −1 were calculated, in a supercell of 100 atoms whose images lie 11.3 Å apart. There, at one mean-value k-point, away from Γ, VASP relaxed 16 defect structures with PBEsol, and then, with r²SCAN, the best at each charge that the defect held. A relaxation stops, often at its first step in the second functional, once it is predicted to gain under 4 meV more in the first or 8 meV in the second, and that gain is counted. One that runs out of steps may have up to 50 meV left. The size correction (after Kumagai and Oba) uses a static permittivity of 7.8 to 11.8 by axis. Of three sites it is on the one that is lowest at a charge of −1, by 0.03 and 0.17 eV in PBEsol. Its other charges were started only there, and on another site its levels may differ. Of the four sites that Ga has, only three were calculated.", "VASP then ran HSE06 on four of the defect's structures and on the perfect cell, with the atoms held. Those are the states that were stable in r²SCAN or might become so, and the hybrid hasn't tested any other charge. The valence-band top is the perfect cell's highest level, moved by r²SCAN's step from its k-point to the true top, and the gap of 4.9 eV is HSE06's by our DFT code.", "The study in r²SCAN has these doubts. The closed shell at a charge of +1 came out unstable beside a stable open one, from whose structure it wasn't started. So a lower form or spin of it may have been missed, and its energy and levels aren't settled. By this method a hole also traps itself in the perfect crystal, by 1.09 eV, so no more than the rest of its depth binds it to the defect. The hybrid ran only on its structures, so a level beside a charge of +1 isn't settled here either.", "As the Fermi level rises through the gap, the defect's charge seems to go from +2 to 0, then −1. (+2/0) isn't settled, and came out 0.36 eV above the valence-band top and 4.55 eV below the conduction-band bottom. It takes more than one electron at once (negative U), and there the charge +1 lies 0.21 eV higher. (0/−1) lies 0.88 eV above the valence-band top and 4.03 eV below the conduction-band bottom.", "Counting from the valence-band top, the study from r²SCAN's energies, in the same gap, has (+2/0) unsettled at 0.01 eV; (0/−1) at 1.52 eV. That study's energy at a charge of 0 isn't plain r²SCAN's, whose self-interaction tends to spread a carrier. The trapped hole's energy is taken from its orbital, as calculated in the same structure without that carrier. Not all of that study's levels are settled.", "At a charge of −1, it has 4 O at 1.91 to 1.95 Å, where Ga had 4 O at 1.82 to 1.86 Å. At a charge of 0, with one unpaired electron and 78% of the atoms' spin on one O, it has 4 O at 1.89 to 2.02 Å, where Ga had 4 O at 1.82 to 1.86 Å. At a charge of +2, with one unpaired electron and 80% of the atoms' spin on two O, it has 4 O at 1.88 to 2.02 Å, where Ga had 4 O at 1.82 to 1.86 Å (of which 1 O is now 2.49 Å away), and lies 0.9 Å off the site, and one O atom has moved 1.8 Å off its site.", "At a charge of +2, HSE06 leaves a force of 2.4 eV/Å, net of any in the perfect cell, on an atom, so that state might gain up to some tenths of an eV by relaxing. With self-interaction taken out, the study in r²SCAN traps a hole 1.52 eV from the valence-band top, at a charge of 0. Methods can differ by half an eV or more on such a carrier, even on one structure.", "HSE06 often makes so wide a gap too narrow, by a few tenths of an eV or, in the widest, by over 2 eV, so levels may lie further from one edge or both than is given, and one just inside the true gap may be missed."]}, "run_times": {"this_property": ["Our DFT code, r²SCAN single point (50 atoms, 16 k-points): 30 s on 4 vCPUs (AMD EPYC).", "Our DFT code, HSE06 single point with band energies (50 atoms, 8 k-points, bands at 1 k-point): 5.7 min on 16 vCPUs (AMD EPYC).", "Our DFT code, r²SCAN single point with band energies (50 atoms, 32 k-points, bands at 4 k-points): 14 s on 16 vCPUs (AMD EPYC).", "Our DFT code, r²SCAN DFPT Γ-point phonons, permittivity and Born charges with their ground state (50 atoms, 16 k-points, further k-points of its own for the field's response): 5.0 min on 16 vCPUs (AMD EPYC).", "pydefect, finite-size charge corrections, 26 runs: 2 to 3 s each on 4 vCPUs, summing to 63 s.", "Its runs, timed or not, include those on the perfect crystal, and the semilocal search for the defect's structures."]}}